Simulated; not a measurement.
{"material": "amorphous Zr₀.₆Si₀.₄O₂ on monolayer WS₂", "family": "amorphous insulators on monolayer channels", "design": {"channel": "WS2", "host": "Zr", "guest": "Si", "share": 0.4, "nitrogen": 0}, "what": "one periodic stack of amorphous Zr₀.₆Si₀.₄O₂ and monolayer WS₂, with two interfaces", "formula": "W12Zr24H8O84S24Si16", "method": "A stack is periodic, with one perfect trigonal prismatic sheet of 12 formula units between the two faces of a film of the insulator. The film was melted and quenched alone by the learned potential PET-MAD, with every mass set to 25 u, and four hydrogens on each face, which extra anions balance (two H₂O in an oxide). Restraints kept it within 21 Å, the anions apart, and each hydrogen on an anion near its face. That potential, with D3's dispersion, laid the sheet on the film and set the stack's height. Then r²SCAN+rVV10 relaxed its atoms for up to about eight steps at Γ, and r²SCAN at one other k-point lined up the sheet and the film's middle by the potentials at their atoms. The insulator's edges are medians over 6 cells of the glass alone, which PET-MAD quenched and r²SCAN relaxed. They are from PBE0 with 1/ε∞ of exact exchange, in one snapshot of PET-MAD's zero-point and 300 K vibrations. The sheet is cut from the 2H crystal, as r²SCAN+rVV10 relaxes that. Its edges are the free sheet's in HSE06, each moved as spin–orbit coupling moves r²SCAN's. The code is our DFT code, but for the crystal, the spin–orbit shifts and the glass's ε∞, which are VASP's.", "check_against_measurements": {"summary": "This method failed its check, against 20 barriers for holes by photoemission on MoS₂ and WS₂ of one or more layers. A change of insulator was 1.31 eV off (root mean square), where 0.5 was allowed and predicting no change gives 1.28. The values were 1.0 eV off, and the worst, one each of TiO₂ and ZnO, 2.5 eV. Three changes of channel on silica were 0.95 eV off, against 0.57. Six conduction edges by internal photoemission were from 0.4 eV too low to 1.4 eV too high. These figures are from before hydrogen was tethered to the anions in the melt. The channel's gap, which the barrier for electrons subtracts, is unchecked, as are the density, the permittivity and the bonds.", "properties": {}}, "caveats": ["The barriers rest on the dipoles of the film's faces, which the potential and the assumed amount of hydrogen set, and the standard errors leave that out. The potential feels no long-range field, and nothing keeps a film unpolarised. So a stack's barriers are for the film's middle, between faces whose own can differ by 2 eV. An insulator that is grown on a sheet may meet it quite differently, and its screening of the sheet's gap isn't included.", "A stack has a gap if r²SCAN gives it over 0.3 eV at its one k-point. The others are averaged in, and the mean is unsound if they are the majority.", "By our own rule, a cell is partly crystallised if its cations' strongest Bragg peak is over half a perfect crystal's. Glassy ones have 0.15 to 0.4 of it, and some lie between.", "The hybrid's gaps of these glasses can miss those of real films by about 2 eV either way. Silica's is 9.9 eV against a measured 8.9 (Afanas'ev and Stesmans, 2000).", "The quick quench leaves defects in some films, such as molecules of water, or silicon with under four anions."], "against_photoemission": "This very pair wasn't compared. In the check's ZrO₂ on monolayer WS₂, the barrier for holes is 0.57 eV below one group's measured value. This design may miss by another amount.", "this_stack": {"electron_barrier_ev": 1.32, "hole_barrier_ev": 3.317, "r2scan_gap_at_one_k_point_ev": 2.494}, "mean_of_all_stacks": {"electron_barrier_ev": 1.64, "hole_barrier_ev": 2.997, "percent_with_a_gap": 100.0}, "partly_crystallised": false, "strongest_bragg_peak_of_the_cations": 0.209, "closest_pair_across_without_hydrogen": {"atoms": "S–O", "angstrom": 3.07}, "hydrogens_on_no_anion": 0, "oxygens_with_two_or_more_hydrogens": 0, "silicons_with_under_four_anions": 0, "quench_ps": 14.4, "structure_from_learned_potential": {"lattice_angstrom": [[10.97, 0.0, 0.0], [-5.485, 9.5, 0.0], [0.0, 0.0, 26.698]], "sites_fractional": [["W", 0.1725, 0.6749, 0.0593], ["S", 0.8402, 0.3445, 0.0024], ["S", 0.8392, 0.3415, 0.1188], ["W", 0.3393, 0.0097, 0.0591], ["S", 0.0046, 0.676, 0.0025], ["S", 0.0074, 0.6767, 0.1185], ["W", 0.1721, 0.1755, 0.0595], ["S", 0.8394, 0.842, 0.001], ["S", 0.8388, 0.8437, 0.1182], ["W", 0.3395, 0.509, 0.0598], ["S", 0.0062, 0.177, 0.0008], ["S", 0.0051, 0.1749, 0.1177], ["W", 0.5075, 0.8428, 0.0586], ["S", 0.1728, 0.5081, 0.0013], ["S", 0.173, 0.5098, 0.118], ["W", 0.5059, 0.3422, 0.0597], ["S", 0.172, 0.0091, 0.001], ["S", 0.1737, 0.0102, 0.1182], ["W", 0.6726, 0.6758, 0.0598], ["S", 0.3391, 0.3422, 0.0011], ["S", 0.3386, 0.342, 0.118], ["W", 0.8389, 0.0091, 0.0589], ["S", 0.5058, 0.6744, 0.0008], ["S", 0.5056, 0.6767, 0.1179], ["W", 0.6727, 0.1757, 0.0596], ["S", 0.3386, 0.8421, 0.0006], ["S", 0.3402, 0.8423, 0.1162], ["W", 0.8387, 0.509, 0.0608], ["S", 0.5066, 0.1763, 0.0009], ["S", 0.5056, 0.1748, 0.118], ["W", 0.0058, 0.8435, 0.0601], ["S", 0.6735, 0.5089, 0.0016], ["S", 0.6716, 0.5091, 0.1187], ["W", 0.0062, 0.3425, 0.06], ["S", 0.6732, 0.0108, 0.0002], ["S", 0.6728, 0.0091, 0.1172], ["O", 0.5511, 0.3665, 0.4785], ["O", 0.635, 0.4336, 0.8405], ["O", 0.1999, 0.1914, 0.6325], ["O", 0.2466, 0.1173, 0.271], ["O", 0.902, 0.3039, 0.4513], ["O", 0.7118, 0.8257, 0.3801], ["O", 0.6428, 0.3207, 0.5536], ["Si", 0.0229, 0.8145, 0.658], ["Si", 0.5741, 0.4082, 0.7839], ["O", 0.2788, 0.2148, 0.8508], ["O", 0.4721, 0.5142, 0.5233], ["O", 0.0144, 0.2732, 0.6457], ["O", 0.489, 0.0341, 0.6107], ["O", 0.852, 0.8516, 0.5411], ["Zr", 0.5596, 0.5421, 0.4462], ["O", 0.6378, 0.0826, 0.5068], ["Si", 0.3606, 0.1297, 0.7367], ["Si", 0.2858, 0.3135, 0.5929], ["O", 0.1682, 0.2525, 0.4115], ["O", 0.0301, 0.5939, 0.7877], ["O", 0.916, 0.8292, 0.4436], ["Zr", 0.2806, 0.5368, 0.5379], ["O", 0.4221, 0.3615, 0.3392], ["O", 0.6332, 0.0195, 0.2301], ["Zr", 0.676, 0.8757, 0.6704], ["O", 0.8385, 0.3425, 0.6048], ["O", 0.1727, 0.6399, 0.5056], ["O", 0.693, 0.4845, 0.7414], ["O", 0.1844, 0.9046, 0.6482], ["Si", 0.7843, 0.8671, 0.4347], ["Zr", 0.6477, 0.7318, 0.5571], ["Zr", 0.364, 0.9113, 0.6696], ["O", 0.692, 0.2076, 0.6863], ["Zr", 0.7084, 0.2707, 0.4783], ["Si", 0.0406, 0.2853, 0.2588], ["Si", 0.2261, 0.4182, 0.416], ["O", 0.4194, 0.1554, 0.6792], ["O", 0.6621, 0.3917, 0.3077], ["O", 0.3423, 0.9099, 0.2279], ["Zr", 0.5048, 0.935, 0.5498], ["O", 0.0148, 0.487, 0.6954], ["Zr", 0.0251, 0.5143, 0.4456], ["Si", 0.5901, 0.4737, 0.3331], ["O", 0.0696, 0.2596, 0.7382], ["O", 0.3236, 0.4746, 0.6107], ["O", 0.5216, 0.888, 0.7063], ["Zr", 0.7479, 0.6169, 0.684], ["Zr", 0.5939, 0.2439, 0.6333], ["O", 0.0836, 0.0506, 0.499], ["O", 0.3493, 0.9769, 0.7473], ["O", 0.9727, 0.5697, 0.3791], ["O", 0.8412, 0.2772, 0.7823], ["O", 0.3539, 0.5455, 0.7078], ["O", 0.6374, 0.2338, 0.4101], ["O", 0.6129, 0.9998, 0.824], ["O", 0.6166, 0.6224, 0.3075], ["Zr", 0.6414, 0.2146, 0.3385], ["Zr", 0.8058, 0.1537, 0.8387], ["O", 0.9708, 0.1261, 0.8354], ["O", 0.6936, 0.4579, 0.6391], ["O", 0.6603, 0.528, 0.3888], ["O", 0.1668, 0.4289, 0.4722], ["O", 0.452, 0.7001, 0.7891], ["O", 0.144, 0.7736, 0.437], ["O", 0.4564, 0.0598, 0.3235], ["Zr", 0.8446, 0.5174, 0.5723], ["O", 0.3913, 0.5246, 0.4157], ["Si", 0.1866, 0.7937, 0.4958], ["O", 0.9774, 0.7103, 0.7101], ["Zr", 0.1139, 0.5653, 0.3198], ["O", 0.8375, 0.0543, 0.6973], ["Si", 0.549, 0.4064, 0.5383], ["O", 0.9416, 0.8993, 0.6715], ["Si", 0.755, 0.0427, 0.2695], ["O", 0.1331, 0.7602, 0.3132], ["O", 0.1761, 0.9945, 0.3598], ["O", 0.4651, 0.4686, 0.7789], ["O", 0.6611, 0.7465, 0.4707], ["Si", 0.476, 0.605, 0.7499], ["O", 0.8495, 0.0261, 0.4518], ["O", 0.4584, 0.7321, 0.5343], ["Zr", 0.2282, 0.1947, 0.3364], ["O", 0.099, 0.4818, 0.5854], ["O", 0.4801, 0.2403, 0.7741], ["O", 0.6341, 0.7002, 0.7239], ["Zr", 0.1481, 0.5911, 0.8433], ["O", 0.3059, 0.6315, 0.3009], ["Zr", 0.2254, 0.5576, 0.6591], ["O", 0.1612, 0.337, 0.2151], ["Zr", 0.2787, 0.9623, 0.2885], ["O", 0.6659, 0.6983, 0.6318], ["O", 0.2969, 0.7875, 0.8404], ["O", 0.8869, 0.7853, 0.3306], ["O", 0.934, 0.2137, 0.5471], ["Si", 0.7396, 0.7813, 0.3241], ["Si", 0.97, 0.3173, 0.5937], ["Si", 0.0598, 0.6273, 0.7301], ["O", 0.225, 0.7155, 0.7139], ["O", 0.2115, 0.1293, 0.7409], ["O", 0.7418, 0.8924, 0.2843], ["Zr", 0.159, 0.2533, 0.808], ["O", 0.0992, 0.2529, 0.3098], ["O", 0.8726, 0.4894, 0.4986], ["O", 0.1463, 0.4833, 0.3848], ["O", 0.6955, 0.5641, 0.5488], ["Zr", 0.0213, 0.1916, 0.4844], ["O", 0.902, 0.1418, 0.2398], ["O", 0.0248, 0.543, 0.9026], ["O", 0.9276, 0.6877, 0.62], ["O", 0.0533, 0.7962, 0.5233], ["Zr", 0.034, 0.7903, 0.3751], ["Zr", 0.4435, 0.8756, 0.7881], ["Si", 0.9799, 0.8854, 0.5039], ["O", 0.8061, 0.2651, 0.8954], ["O", 0.3271, 0.7398, 0.6244], ["O", 0.3335, 0.9159, 0.5148], ["O", 0.2072, 0.3093, 0.5412], ["Zr", 0.8808, 0.2659, 0.7118], ["O", 0.6511, 0.9057, 0.5971], ["O", 0.0095, 0.4131, 0.2706], ["O", 0.1829, 0.4353, 0.8316], ["Zr", 0.0607, 0.1223, 0.687], ["O", 0.4338, 0.3139, 0.5832], ["O", 0.7557, 0.1298, 0.3185], ["H", 0.5323, 0.9682, 0.2363], ["H", 0.3299, 0.8696, 0.195], ["H", 0.3928, 0.6309, 0.2979], ["H", 0.2068, 0.2815, 0.2137], ["H", 0.7003, 0.4022, 0.8488], ["H", 0.3684, 0.2287, 0.8612], ["H", 0.8785, 0.3598, 0.9049], ["H", 0.012, 0.6025, 0.9262]]}, "structure_after_r2scan": {"lattice_angstrom": [[10.97, 0.0, 0.0], [-5.485, 9.5, 0.0], [0.0, 0.0, 26.698]], "sites_fractional": [["W", 0.1756, 0.6843, 0.0593], ["S", 0.8433, 0.3531, 0.002], ["S", 0.8422, 0.3508, 0.1191], ["W", 0.3425, 0.0194, 0.0592], ["S", 0.0079, 0.6863, 0.0023], ["S", 0.0104, 0.6863, 0.1188], ["W", 0.1758, 0.1855, 0.0596], ["S", 0.8426, 0.8517, 0.0008], ["S", 0.8421, 0.8529, 0.1185], ["W", 0.3427, 0.5189, 0.0598], ["S", 0.0098, 0.1864, 0.0005], ["S", 0.0083, 0.184, 0.1181], ["W", 0.5105, 0.8521, 0.0587], ["S", 0.1761, 0.5178, 0.0008], ["S", 0.1763, 0.5193, 0.1187], ["W", 0.5094, 0.3518, 0.0597], ["S", 0.1753, 0.019, 0.0007], ["S", 0.1767, 0.0196, 0.1186], ["W", 0.6759, 0.6852, 0.0597], ["S", 0.3429, 0.3522, 0.0009], ["S", 0.3428, 0.3521, 0.1184], ["W", 0.8426, 0.0189, 0.059], ["S", 0.5095, 0.6843, 0.0005], ["S", 0.5096, 0.6863, 0.1183], ["W", 0.6757, 0.1851, 0.0596], ["S", 0.3421, 0.8518, 0.0003], ["S", 0.3435, 0.8516, 0.1166], ["W", 0.842, 0.5184, 0.0607], ["S", 0.5096, 0.1859, 0.0006], ["S", 0.509, 0.1845, 0.1185], ["W", 0.0093, 0.8535, 0.0601], ["S", 0.6764, 0.5183, 0.0012], ["S", 0.675, 0.5186, 0.1189], ["W", 0.0098, 0.3521, 0.0601], ["S", 0.6766, 0.0197, 1.0], ["S", 0.6763, 0.0181, 0.1176], ["O", 0.5552, 0.368, 0.4784], ["O", 0.6286, 0.4237, 0.8411], ["O", 0.1882, 0.176, 0.6266], ["O", 0.2548, 0.1239, 0.2736], ["O", 0.9095, 0.3078, 0.4536], ["O", 0.715, 0.8247, 0.3805], ["O", 0.6443, 0.317, 0.5534], ["Si", 0.0223, 0.8084, 0.6571], ["Si", 0.5655, 0.3963, 0.7852], ["O", 0.2641, 0.2152, 0.8499], ["O", 0.4806, 0.5182, 0.5244], ["O", 0.0281, 0.2846, 0.6472], ["O", 0.4795, 0.0209, 0.6102], ["O", 0.8583, 0.8535, 0.5413], ["Zr", 0.5626, 0.5426, 0.446], ["O", 0.6524, 0.0874, 0.5064], ["Si", 0.3605, 0.1274, 0.7319], ["Si", 0.2824, 0.3046, 0.5902], ["O", 0.1743, 0.2606, 0.4138], ["O", 0.0178, 0.5861, 0.7878], ["O", 0.9214, 0.831, 0.4441], ["Zr", 0.2831, 0.5432, 0.5412], ["O", 0.4289, 0.3613, 0.3431], ["O", 0.6355, 0.0267, 0.2336], ["Zr", 0.6787, 0.8661, 0.6693], ["O", 0.8313, 0.3221, 0.6057], ["O", 0.1782, 0.6472, 0.5087], ["O", 0.6831, 0.4712, 0.7413], ["O", 0.1855, 0.8988, 0.6494], ["Si", 0.7891, 0.868, 0.4348], ["Zr", 0.6537, 0.7279, 0.5562], ["Zr", 0.3557, 0.8785, 0.6644], ["O", 0.6777, 0.1886, 0.6866], ["Zr", 0.7137, 0.2739, 0.4775], ["Si", 0.0422, 0.2838, 0.2611], ["Si", 0.2329, 0.427, 0.4172], ["O", 0.4267, 0.1913, 0.6775], ["O", 0.6672, 0.3923, 0.3084], ["O", 0.3417, 0.9074, 0.2297], ["Zr", 0.5159, 0.939, 0.5475], ["O", 0.0022, 0.4755, 0.696], ["Zr", 0.0327, 0.5213, 0.4473], ["Si", 0.5958, 0.4737, 0.3347], ["O", 0.0634, 0.2469, 0.7386], ["O", 0.3163, 0.4617, 0.6113], ["O", 0.5168, 0.8698, 0.7025], ["Zr", 0.7445, 0.6056, 0.685], ["Zr", 0.5878, 0.2348, 0.633], ["O", 0.0896, 0.0563, 0.4977], ["O", 0.3591, 0.9769, 0.737], ["O", 0.9745, 0.5706, 0.3806], ["O", 0.8379, 0.2683, 0.7801], ["O", 0.346, 0.5304, 0.7096], ["O", 0.6423, 0.2363, 0.4097], ["O", 0.6017, 0.999, 0.8216], ["O", 0.6194, 0.6205, 0.3085], ["Zr", 0.6454, 0.2128, 0.3382], ["Zr", 0.7883, 0.1561, 0.8406], ["O", 0.9528, 0.1296, 0.8416], ["O", 0.7019, 0.4511, 0.6394], ["O", 0.6694, 0.5317, 0.39], ["O", 0.1754, 0.4418, 0.473], ["O", 0.4505, 0.6975, 0.7882], ["O", 0.1485, 0.7719, 0.4372], ["O", 0.4589, 0.0571, 0.3255], ["Zr", 0.848, 0.5067, 0.5744], ["O", 0.3981, 0.5319, 0.4147], ["Si", 0.1963, 0.8009, 0.4956], ["O", 0.9736, 0.703, 0.7093], ["Zr", 0.1145, 0.5646, 0.3203], ["O", 0.8389, 0.0509, 0.6929], ["Si", 0.5535, 0.4062, 0.5384], ["O", 0.9383, 0.891, 0.6703], ["Si", 0.7577, 0.0421, 0.2712], ["O", 0.1374, 0.7614, 0.3151], ["O", 0.1774, 0.9947, 0.361], ["O", 0.4629, 0.4642, 0.781], ["O", 0.6669, 0.7472, 0.4712], ["Si", 0.472, 0.5971, 0.7507], ["O", 0.8555, 0.0282, 0.4506], ["O", 0.4637, 0.7338, 0.5335], ["Zr", 0.2322, 0.1961, 0.3388], ["O", 0.0874, 0.4735, 0.5828], ["O", 0.4657, 0.2279, 0.7757], ["O", 0.6282, 0.6885, 0.723], ["Zr", 0.1384, 0.595, 0.8446], ["O", 0.3033, 0.6224, 0.3], ["Zr", 0.2084, 0.526, 0.662], ["O", 0.1635, 0.3396, 0.218], ["Zr", 0.2818, 0.9642, 0.2897], ["O", 0.6686, 0.6908, 0.6314], ["O", 0.2873, 0.7897, 0.8348], ["O", 0.8904, 0.7857, 0.3304], ["O", 0.938, 0.1987, 0.5495], ["Si", 0.742, 0.78, 0.3244], ["Si", 0.9686, 0.3077, 0.5934], ["Si", 0.0519, 0.6169, 0.7303], ["O", 0.2179, 0.6987, 0.7143], ["O", 0.2036, 0.1095, 0.736], ["O", 0.7403, 0.8891, 0.2846], ["Zr", 0.1375, 0.2522, 0.8113], ["O", 0.1007, 0.2523, 0.3126], ["O", 0.8761, 0.4903, 0.4995], ["O", 0.1494, 0.4877, 0.3859], ["O", 0.7021, 0.5609, 0.5502], ["Zr", 0.027, 0.1961, 0.4836], ["O", 0.9051, 0.1396, 0.2419], ["O", 0.0114, 0.5505, 0.9022], ["O", 0.934, 0.6828, 0.6181], ["O", 0.0688, 0.8114, 0.5233], ["Zr", 0.0351, 0.7894, 0.3758], ["Zr", 0.4375, 0.8706, 0.7842], ["Si", 0.987, 0.8913, 0.504], ["O", 0.7761, 0.2862, 0.8877], ["O", 0.3085, 0.7057, 0.6219], ["O", 0.3481, 0.9228, 0.5111], ["O", 0.2136, 0.3144, 0.5378], ["Zr", 0.8699, 0.2532, 0.71], ["O", 0.6511, 0.8988, 0.597], ["O", 0.006, 0.4085, 0.2732], ["O", 0.1707, 0.4378, 0.8326], ["Zr", 0.0618, 0.1151, 0.6857], ["O", 0.4331, 0.3094, 0.5812], ["O", 0.7615, 0.127, 0.3215], ["H", 0.5344, 0.9692, 0.2384], ["H", 0.3315, 0.8707, 0.1962], ["H", 0.3927, 0.6261, 0.2993], ["H", 0.2115, 0.2862, 0.2156], ["H", 0.6865, 0.3862, 0.8532], ["H", 0.3497, 0.2131, 0.8544], ["H", 0.8516, 0.373, 0.9017], ["H", 0.9937, 0.6082, 0.925]]}, "definitions": "The barrier for holes is the channel's valence edge less the insulator's, and that for electrons is the insulator's conduction edge less the channel's. By our own rule, the glass's valence edge passes over one filled level for every 20 anions, which in oxides usually puts it 0.2 to 0.7 eV under the highest, and with nitrogen can put it further. Its conduction edge passes over up to as many empty levels that are spread over fewer than ten atoms.", "run_times": ["r²SCAN and HSE06 on the channel in our DFT code, 2 runs (3 to 12 atoms): 22 to 28 s each on 16 vCPUs (AMD EPYC, Intel Xeon).", "melt, quench and vibrations of the glass with PET-MAD, 6 runs (105 atoms): 1,181 to 1,304 s each on 4 vCPUs (Intel Xeon).", "r²SCAN relaxation of the glass in our DFT code, 6 runs (105 atoms): 92 to 478 s each on 16 vCPUs (AMD EPYC, Intel Xeon).", "levels of the glass in our DFT code, once with HSE06 and twice with dielectric-dependent PBE0, 6 runs (105 atoms): 206 to 408 s each on 16 vCPUs (AMD EPYC, Intel Xeon).", "melt and quench of the film with PET-MAD, 16 runs (132 atoms): 2,262 to 4,418 s each on 4 vCPUs (AMD EPYC).", "relaxation of the sheet on the film with PET-MAD and D3, 16 runs (168 atoms): 488 to 730 s each on 4 vCPUs (AMD EPYC).", "r²SCAN+rVV10 relaxation of the stack in our DFT code, 16 runs (168 atoms): 62 to 149 s each on 16 vCPUs (AMD EPYC)."]}